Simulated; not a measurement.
{"formula": "Rb5I4Br", "space_group": "I4/mmm", "property": "refractive index and optical absorption", "method": {"name": "r²SCAN with spin–orbit coupling, by independent particles, with the shift that would give HSE06's gap without the coupling, and without excitons, local fields or phonons", "program": "dft", "known_error": "In our tests it missed 15 measured gaps of compounds of Tl, Pb or Bi by 0.4 eV on average, mostly too low, and eight refractive indices were 4% too high."}, "notes": ["Each transition is smeared by 0.1 eV, which limits how well an onset is placed.", "The onsets rest on HSE06's gap, which is too narrow in such halides, and leave out excitons, which lower a real edge and so take back part of that error. In our tests on five, that gap lay from 1.5 eV under the measured edge of absorption to 0.3 above it.", "The remaining notes are on the crystal's structure and ground state.", "The gap of a halide in r²SCAN+rVV10 is typically 25 to 35% too narrow, by our tests.", "With spin–orbit coupling a gap in r²SCAN+rVV10 is usually too narrow, so it needn't be nearer the real one than the gap without."], "structure": {"cell": {"a": 5.111, "c": 36.045}, "sites": [["Rb", "2a", 0, 0, 0], ["Rb", "4e", 0, 0, 0.2002], ["Rb", "4e", 0, 0, 0.404], ["I", "4e", 0, 0, 0.0994], ["I", "4e", 0, 0, 0.3017], ["Br", "2b", 0, 0, 0.5]], "relaxed_in": "r²SCAN+rVV10", "starting_structure": "a calculated one from the Alexandria database"}, "values": {"refractive_index_at_long_wavelengths": 1.68, "electronic_permittivity": 2.82, "refractive_index_at_589_nm": 1.71, "birefringence_at_long_wavelengths": 0.0, "birefringence_at_589_nm": 0.0, "abbe_number": 28, "onset_of_direct_absorption_at_1_per_μm_eV": 4.65, "onset_above_band_gap_eV": 0.08, "onset_of_direct_absorption_at_10_per_μm_eV": 5.63, "direct_absorption_at_589_nm_per_μm": 0, "efficiency_of_an_ideal_solar_cell_0.5_μm_thick_by_direct_absorption_percent": 0.0}, "ground_state": {"method": "r²SCAN+rVV10", "program": "dft", "energy_above_hull_meV_per_atom": 8, "magnetic_order": "none"}, "notes_on_the_results": {"notes": ["Every transition is moved up by 0.41 eV, which without the coupling would make the least direct gap 4.88 eV, as in HSE06. The coupling narrows r²SCAN's least direct gap by 0.31 eV, to 4.16 eV, which the shift makes 4.57 eV. It narrows r²SCAN's band gap by 0.31 eV, and the same change turns the 4.88 eV in HSE06 into 4.57 eV.", "The polarisations' onsets lie close together: their spread, from where one reaches 1 per μm to where all do, is 0.01 eV.", "Up to 12 eV, the mean ε₂, smoothed by 0.1 eV, has peaks of 4.1 at 7.1 eV and 3.9 at 8.6 eV.", "Without the coupling, by the same functional and shift, absorption would reach 1 per μm at 4.92 eV, which is 0.04 eV above its band gap of 4.88 eV; the index at 589 nm would be 1.71; the Abbe number would be 28.6; a film's efficiency would be 0.0%."]}, "run_times": {"this_property": ["r²SCAN single point, 2 runs (10 atoms): 9 s (25 k-points) and 17 s (81 k-points) on 4 vCPUs (Intel Xeon).", "r²SCAN single point with band energies, 2 runs (10 atoms, 25 k-points): 9 s (bands at 3 k-points) and 24 s (bands at 29 k-points) on 4 vCPUs (Intel Xeon).", "HSE06 single point with band energies (10 atoms, 25 k-points, bands at 4 k-points): 29 s on 16 vCPUs (Intel Xeon).", "r²SCAN+SOC single point with band energies (10 atoms, 25 k-points, with a search for the band edges over many further k-points): 9 s on 16 vCPUs (Intel Xeon).", "r²SCAN+SOC single point with independent-particle optics (10 atoms, 25 k-points, 1,600-point k-mesh for the optics, 274 bands): 11 min on 16 vCPUs (Intel Xeon).", "r²SCAN single point with independent-particle optics (10 atoms, 25 k-points, 1,600-point k-mesh for the optics, 137 bands): 47 s on 16 vCPUs (Intel Xeon).", "r²SCAN single point with independent-particle optics (10 atoms, 49 k-points, 137 bands, k·p interpolation between the k-points): 99 s on 4 vCPUs (Intel Xeon).", "Together these used 3.6 vCPU-hours."]}}